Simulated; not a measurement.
{"formula": "GaAl5", "space_group": "Cmmm", "property": "Bader charges", "method": {"name": "r²SCAN, with Bader's analysis of the density", "program": "our DFT code", "known_error": "In our tests on over 100 crystals, our DFT code's and VASP's mean charges of an element differed by 0.01 e in the median, and by about 0.3 e at most, in perchlorates, where our DFT code's match a calculation with all the electrons."}, "notes": ["Sites are numbered by element in the order of the structure's list, and are given only where an element's atoms differ by 0.05 e or more.", "A Bader charge is not an oxidation state: in a salt it's usually smaller, and in an alloy it also counts how the atoms share the space.", "Our own script averages the atoms' charges, and gives any maximum of the density on a bond between two like atoms of a non-metal or metalloid to those atoms.", "Electrons between the atoms, as in an electride, count as an atom's unless the density has a maximum there."], "structure": {"cell": {"a": 3.982, "b": 11.972, "c": 4.037}, "sites": [["Ga", "2a", 0, 0, 0], ["Al", "2c", 0.5, 0, 0.5], ["Al", "4i", 0, 0.3322, 0], ["Al", "4j", 0, 0.168, 0.5]], "relaxed_in": "r²SCAN", "starting_structure": "a calculated one from the Alexandria database"}, "values": {"mean_charges_e": {"Ga": -0.87, "Al": 0.17}, "charges_of_unlike_sites_e": {"Al1": 0.23, "Al2": 0.16, "Al3": 0.16}, "mean_basin_volumes_Å3": {"Ga": 20.0, "Al": 15.2}}, "ground_state": {"method": "r²SCAN", "program": "our DFT code", "energy_above_hull_meV_per_atom": 32, "magnetic_order": "none"}, "run_times": {"this_property": ["Our DFT code, r²SCAN single point with Bader charges (6 atoms, 900 k-points): 8 s on 4 vCPUs (AMD EPYC)."]}}